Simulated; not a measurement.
{"formula": "Hf4CuAlN2", "space_group": "P-6m2", "property": "electric field gradients and quadrupole couplings", "method": {"name": "r²SCAN", "program": "dft", "known_error": "In our tests on 74 crystals, 83 quadrupole couplings of various elements lay typically 10% from the measured ones, and within 25% four times in five, though small ones can be far off."}, "notes": ["The gradients are for atoms at rest. Vzz is the tensor's principal value of largest size. A coupling is the size of eQVzz/h, for the isotope's tabulated quadrupole moment Q (Stone, IAEA, INDC(NDS)-0833, 2021). A site's number counts its element's sites in the structure's order.", "Spin–orbit coupling is left out, which can move the gradients at and beside Hf. In our tests it moved some heavy elements' by next to nothing, and Bi's in Bi₂Se₃ by over half."], "caution": "Some of these results are doubtful; see the notes after them.", "structure": {"cell": {"a": 3.192, "c": 13.839}, "sites": [["Hf", "2g", 0, 0, 0.335], ["Hf", "2h", "1/3", "2/3", 0.1504], ["Cu", "1a", 0, 0, 0], ["Al", "1d", "1/3", "2/3", 0.5], ["N", "2i", "2/3", "1/3", 0.2414]], "relaxed_in": "r²SCAN", "starting_structure": "a calculated one from the Open Quantum Materials Database"}, "values": {"sites": {"Hf1": {"Vzz_1e21_V_per_m2": 7.68, "asymmetry": 0.0, "isotope": "177Hf", "quadrupole_coupling_size_MHz": 626, "highest_NQR_line_MHz": 134}, "Hf2": {"Vzz_1e21_V_per_m2": 9.54, "asymmetry": 0.0, "isotope": "177Hf", "quadrupole_coupling_size_MHz": 777, "highest_NQR_line_MHz": 167}, "Cu": {"Vzz_1e21_V_per_m2": -9.43, "asymmetry": 0.0, "Vzz_axis": "along c", "isotope": "63Cu", "quadrupole_coupling_size_MHz": 50.2, "highest_NQR_line_MHz": 25.1}, "Al": {"Vzz_1e21_V_per_m2": -4.54, "asymmetry": 0.0, "isotope": "27Al", "quadrupole_coupling_size_MHz": 16.1, "highest_NQR_line_MHz": 4.83}, "N": {"Vzz_1e21_V_per_m2": -0.34, "asymmetry": 0.0, "isotope": "14N", "quadrupole_coupling_size_MHz": 0.168, "highest_NQR_line_MHz": 0.126}}}, "ground_state": {"method": "r²SCAN", "program": "dft", "energy_above_hull_meV_per_atom": 124, "magnetic_order": "none"}, "notes_on_the_results": {"notes": ["By Löwdin's projections, Cu's d orbitals hold 9.63 electrons, and dxy + dx²−y² − (dxz + dyz)/2 − dz² is +0.05, with z along the axis of Vzz. These counts move charge from anions to cations, so they compare only between sites with like neighbours, and to about 0.03 electron. A positive imbalance makes Vzz more positive, but uneven p orbitals, which aren't counted, often outweigh it.", "At Hf1, Hf2, Al and N, a coarser mesh of k-points may change the gradient by up to a quarter, or by 0.04 × 10²¹ V/m² where it is small."]}, "run_times": {"this_property": ["r²SCAN single point with electric field gradients (8 atoms, 4,056 k-points): 48 s on 16 vCPUs (Intel Xeon).", "r²SCAN single point with electric field gradients (8 atoms, 2,000 k-points): 1.9 min on 4 vCPUs (Intel Xeon).", "r²SCAN single point (8 atoms, 1,024 k-points): 87 s on 4 vCPUs (Intel Xeon).", "Together these used 26 vCPU-minutes."]}}